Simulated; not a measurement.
{"formula": "La2Pd6Ga", "space_group": "P-3m1", "property": "orbital make-up of the electronic states", "method": {"name": "r²SCAN, with Löwdin's projections of the states", "program": "our DFT code", "known_error": "In our tests on 61 crystals, our DFT code and VASP agreed within 0.05 eV on a centre and 1 point on a share nine times in ten, but another choice of orbitals often changes a share by 10 to 60% of itself, and typically moves a centre by 0.1 eV, or by 0.3 for an early metal's d and 0.7 for a metal's p."}, "notes": ["Our DFT code projects the states on free atoms' orbitals, made orthogonal by Löwdin's method, and our own script averages over energy, so counts and shares are approximate.", "A shell's centre is the mean energy of the middle 80% of its filled states, over all its element's atoms, and its marks are the means around their 10% and 90% points. Its count includes its share of the bonds, so a formally empty shell has one too.", "Energies are from the Fermi level, and states are counted down to −12 eV, or −17 for La 5d, Ga 4s and Ga 4p. A shell may have gaps between its marks, so its centre is a mean and needn't be a level. Weight in a distant band can pull a mark far out, and the centre too.", "Densities of states are of both spins, and are converged to about 5%, except beside narrow peaks and in dips. Those at the Fermi level are averaged over about 0.1 eV, so beside a steep edge they take in its tail.", "The rest of the states lies in shells that aren't named, such as most elements' outer s, or in no orbital, as between the atoms. Most metals' empty p shells aren't projected on, so their neighbours' counts and shares take in part of that weight.", "The d shell of La is wide enough to take in part of the neighbours' states, so its weight in the filled states and at the Fermi level can be too high.", "The f shell of La is empty in the free atom, so its count is mixed in from other states, and its weight in the filled states and at the Fermi level depends much on the projection."], "structure": {"cell": {"a": 5.772, "c": 5.937}, "sites": [["La", "2d", "1/3", "2/3", 0.1975], ["Pd", "6i", 0.1709, 0.8291, 0.6907], ["Ga", "1a", 0, 0, 0]], "relaxed_in": "r²SCAN", "starting_structure": "a calculated one from the Open Quantum Materials Database"}, "values": {"filled_shells": {"La 5d": {"electrons_per_atom": 2.0, "centre_eV": -3.02, "lower_mark_eV": -5.1, "upper_mark_eV": -0.8}, "La 4f": {"electrons_per_atom": 0.2, "centre_eV": -2.6, "lower_mark_eV": -4.4, "upper_mark_eV": -0.8}, "Pd 4d": {"electrons_per_atom": 9.3, "centre_eV": -3.19, "lower_mark_eV": -4.6, "upper_mark_eV": -1.8}, "Ga 4s": {"electrons_per_atom": 1.2, "centre_eV": -7.12, "lower_mark_eV": -8.1, "upper_mark_eV": -1.5}, "Ga 4p": {"electrons_per_atom": 2.0, "centre_eV": -3.57, "lower_mark_eV": -5.1, "upper_mark_eV": -0.8}}, "states_at_the_fermi_level_per_eV_per_atom": 0.26, "mean_states_per_eV_per_atom_in_ranges_from_the_fermi_level": {"−1.5 to 0 eV": 0.41, "−0.3 to 0 eV": 0.21, "0 to 0.3 eV": 0.38, "0 to 1.5 eV": 0.51}, "shares_at_the_fermi_level_percent": {"La 5d": 23, "Pd 4d": 23, "Ga 4p": 16, "La 4f": 4, "Ga 4s": 1, "the rest": 33}, "states_at_the_fermi_level_per_eV_per_atom_of_its_element": {"La 5d": 0.28, "La 4f": 0.042, "Pd 4d": 0.091, "Ga 4s": 0.026, "Ga 4p": 0.38}}, "ground_state": {"method": "r²SCAN", "program": "our DFT code", "energy_above_hull_meV_per_atom": 13, "magnetic_order": "none"}, "notes_on_the_results": {"notes": ["Within 1.5 eV of the Fermi level the density of states, per eV and atom and averaged over about 0.1 eV, is highest (1.28) at the lower end of that range. Within 1.5 eV of the Fermi level it is lowest (0.19) at −0.25 eV.", "The remaining notes are on the crystal's structure and ground state.", "The crystal lies 13 meV per atom above another structure of this formula, one built by analogy with a form of La₂Pd₆Be, in space group R-3m."]}, "run_times": {"this_property": ["Our DFT code, r²SCAN single point with density of states (9 atoms, 294 k-points, 1,859-point k-mesh for the density of states): 22 s on 16 vCPUs (Intel Xeon)."]}}